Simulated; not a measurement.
{"formula": "CdCr2S4", "space_group": "Fd-3m", "property": "relaxed structure and ground state", "method": {"name": "PBE", "program": "dft", "in_general": "The crystal is relaxed with density functional theory in a plane-wave PAW code, using PBE, a GGA functional, with spin. DFT starts from a learned potential's guess (PET-MAD or PET-OMat) where that lies near the starting structure, and from the starting structure too where the guess goes far. A few collinear magnetic orders are tried wherever a moment survives, and the relaxation keeps the starting symmetry unless such an order lowers it. All this is at 0 K, for perfectly ordered crystals, without zero-point energy, spin–orbit coupling, a Hubbard U or long-range dispersion forces."}, "values": {"volume_Å3_per_atom": 19.57, "density_g_per_cm3": 4.18, "formation_energy_eV_per_atom": -0.719, "band_gap_eV": 0.5, "least_direct_gap_eV": 0.86, "magnetic_order": "ferromagnetic", "net_spin_moment_μB_per_formula_unit": 6.0, "largest_atomic_spin_moment_μB": 2.72}, "structure": {"origin_choice": 2, "cell": {"a": 10.309}, "sites": [["Cd", "8a", 0.125, 0.125, 0.125], ["Cr", "16d", 0.5, 0.5, 0.5], ["S", "32e", 0.266, 0.266, 0.266]], "relaxed_in": "PBE", "starting_structure": "a measured one from the Crystallography Open Database", "before_relaxation": {"space_group": "Fd-3m", "origin_choice": 2, "cell": {"a": 10.217}, "sites": [["Cd", "8a", 0.125, 0.125, 0.125], ["Cr", "16d", 0.5, 0.5, 0.5], ["S", "32e", 0.2643, 0.2643, 0.2643]]}}, "measured": ["Measured at an unlisted temperature: a = 10.217 Å (Physik (Berlin) 180, 244, 1992; COD 1541138). The relaxed volume is 2.7% larger. In the measured cell, the relaxed fractional coordinates put every atom within 0.03 Å of its measured place."], "notes_on_the_results": {"notes": ["Relaxed CdCr₂S₄: space group Fd-3m, 14 atoms in the primitive cell, 19.57 Å³ per atom, 4.18 g/cm³", "Neighbours: Cd has 4 S at 2.52 Å [CdS₄ tetrahedron]. Cr has 6 S at 2.42 Å [CrS₆ octahedron, angles 82 to 98°]. S has 3 Cr at 2.42 Å and 1 Cd at 2.52 Å. The shortest Cr–Cr distance is 3.64 Å.", "Formation energy: −0.719 eV per atom, from hcp Cd (space group P6_3/mmc), antiferromagnetic bcc Cr (space group Im-3m) and orthorhombic S₈ (space group Fddd).", "Magnetism: ferromagnetic, with a net moment of 6.00 μB per formula unit (μ₀M = 0.511 T). The moments within atomic spheres, whose radii are about 0.4 of each atom's shortest bond and so grow with it, are Cr 2.72, S −0.06 μB.", "This is the lowest state found from six collinear starts. On the structure relaxed from parallel spins, rougher runs with fewer k-points give the states these energies in meV per Cr, by the share of Cr–Cr pairs that are opposed: parallel, 0; 1/4 at 3.64 Å and half at 6.31 Å, +8.5; 1/3 at 3.64 Å and 2/3 at 6.31 Å, +10.4; 2/3 at 3.64 Å and 1/3 at 6.31 Å, +34. With each relaxed and with the full k-points, the best other state lies 7.3 meV per Cr higher. The gap depends on that small lead: on the k-points of the final runs in PBE, the opposed order at +7.3 meV per Cr has a gap about 0.6 eV wider than this one's. The list leaves out further states, from +45 up.", "Band gap (PBE): 0.50 eV, from the top of the valence bands at a point near k = (0.6, 0.6, 0) in the majority spin to the bottom of the conduction bands at Γ in the other. The least direct gap within one spin is 0.86 eV, at Γ. Here k is in the reciprocal axes of the conventional cell."]}, "run_times": {"this_calculation": ["PBE single point, 9 runs: from 2 s (14 atoms, 4×4×4 k-mesh, light settings) to 16 s (28 atoms, 32 k-points, spin-polarised, light settings) on 4 vCPUs (AMD EPYC), summing to 86 s.", "PBE single point (28 atoms, 108 k-points, spin-polarised): 31 s on 16 vCPUs (Intel Xeon).", "PBE relaxation (14 atoms, 4×4×4 k-mesh, spin-polarised, 4 steps): 18 s on 4 vCPUs (AMD EPYC).", "PBE relaxation (28 atoms, 25 k-points, spin-polarised, 5 steps): 21 s on 16 vCPUs (AMD EPYC).", "PBE single point with band energies, 2 runs (14 atoms, 6×6×6 k-mesh, spin-polarised): 11 s (bands at 11 k-points) and 18 s (bands at 33 k-points) on 4 vCPUs (AMD EPYC).", "Together these used 23 vCPU-minutes."]}}